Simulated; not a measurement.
{"formula": "Hf4ZrIn", "space_group": "C2/m", "property": "Bader charges", "method": {"name": "r²SCAN, with Bader's analysis of the density", "program": "our DFT code", "known_error": "In our tests on over 100 crystals, our DFT code's and VASP's mean charges of an element differed by 0.01 e in the median, and by about 0.3 e at most, in perchlorates, where our DFT code's match a calculation with all the electrons."}, "notes": ["Sites are numbered by element in the order of the structure's list, and are given only where an element's atoms differ by 0.05 e or more.", "A Bader charge is not an oxidation state: in a salt it's usually smaller, and in an alloy it also counts how the atoms share the space.", "Our own script averages the atoms' charges, and gives any maximum of the density on a bond between two like atoms of a non-metal or metalloid to those atoms.", "Electrons between the atoms, as in an electride, count as an atom's unless the density has a maximum there.", "The values leave out spin–orbit coupling."], "structure": {"cell": {"a": 5.477, "b": 9.397, "c": 5.497, "beta": 109.74}, "sites": [["Hf", "4g", 0, 0.339, 0], ["Hf", "4h", 0, 0.1684, 0.5], ["Zr", "2a", 0, 0, 0], ["In", "2d", 0, 0.5, 0.5]], "relaxed_in": "r²SCAN", "starting_structure": "a calculated one from the Alexandria database"}, "values": {"mean_charges_e": {"Hf": 0.16, "Zr": 0.49, "In": -1.13}, "charges_of_unlike_sites_e": {"Hf1": 0.13, "Hf2": 0.19}, "mean_basin_volumes_Å3": {"Hf": 21.9, "Zr": 19.7, "In": 25.8}}, "ground_state": {"method": "r²SCAN", "program": "our DFT code", "energy_above_hull_meV_per_atom": 85, "magnetic_order": "none"}, "run_times": {"this_property": ["Our DFT code, r²SCAN single point with Bader charges (6 atoms, 9×9×9 k-mesh): 1.8 min on 4 vCPUs (Intel Xeon)."]}}